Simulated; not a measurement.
{"material": "amorphous Al₅₀Si₂₄Zr₂₀Y₆ oxynitride with 31% N", "family": "silicate glasses and oxynitrides", "design": {"base": "Al", "second": "Si", "second_percent": 24, "third": "Y", "third_percent": 6, "fourth": "Zr", "fourth_percent": 20, "nitrogen": 31}, "nominal_atomic_percent": {"Al": 20.09, "N": 18.55, "O": 41.28, "Si": 9.64, "Y": 2.41, "Zr": 8.03}, "method": "The learned potential PET-MAD-S 1.6 cooled 6 melts of about 100 atoms (starting temperature 3700 to 4300 K) at 82 to 94 K/ps, with its pressure corrected to DFT's, to 45% of their starting temperature, and then to 300 K in a few ps. r²SCAN+rVV10 then relaxed each glass's atoms and volume at 0 K. Springs kept the hot anions from pairing. So fast a quench leaves more disorder than a real glass has, and the composition may really crystallise or unmix. VASP then calculated the cells in r²SCAN+rVV10 at one k-point, without spin. A cell counts as relaxed if no force is over 0.15 eV/Å. A learned potential proposes how the ions follow a strain or a field, and directions in which it slides are pinned. That can leave one cell's modulus a fifth too high. The moduli are Voigt's averages, an upper bound. Neighbours are counted within 1.32 times the cation's usual distance to its three nearest anions, and their means are over the cations. The mean bond length averages each kind of bond's median. The formation energy is from the elements' crystals and molecules, whose runs had their own cutoff and k-meshes, with no correction. The electrons' responses are plain r²SCAN's. The spectrum is of independent electrons on a finer mesh, with the empty bands raised by HSE06's shift. Tauc's line is fitted where α is 30,000 to 200,000 per cm, and no gap is given where it ends well below the cells' lowest transitions. The index is at 633 nm, from ε∞ in a finite field, with that spectrum's dispersion.", "check_against_measurements": {"summary": "Against measurements on dense films and bulk glasses of oxides and oxynitrides, this method's mean error, and its root-mean-square error in a change, were: density 1% low and 5% (45 cases); Young's modulus 18% low and 21% (29 cases); index 1% high and 3% (34 cases); dielectric constant κ 3% low and 37% (76 cases); Tauc gap 13% low and 23% (31 cases, and 1 with no value). Over amorphous materials of all sorts, they were 1% high and 2% for 50 bond lengths, and 1% high and 13% for 53 coordination numbers. No formation energy or thermal conductivity was compared.", "properties": {"density": {"bar": "met", "least_change_taken_as_resolved": "12%"}, "Young's modulus": {"bar": "missed, with an error in a change of 21% (23% among films), against a bar of 11% and 64% for predicting no change", "least_change_taken_as_resolved": "26%"}, "refractive index": {"bar": "missed, with an error in a change of 4.1% among films, against a bar of 3.5% and 19% for predicting no change", "least_change_taken_as_resolved": "7%"}, "dielectric constant κ": {"bar": "missed, with an error in a change of 37% (45% among films), against a bar of 15% and 90% for predicting no change", "least_change_taken_as_resolved": "57%"}, "Tauc gap": {"bar": "missed, with an error in a change of 23%, against a bar of 9% and 39% for predicting no change", "least_change_taken_as_resolved": "26%"}, "mean bond length": {"bar": "missed, with an error in a change of 2.7% among films, against a bar of 2% and 22% for predicting no change", "least_change_taken_as_resolved": "4%"}, "mean coordination number": {"bar": "missed, with an error in a change of 13% (15% among films), against a bar of 10% and 69% for predicting no change", "least_change_taken_as_resolved": "17%"}}}, "density_g_per_cm3": {"mean": 3.759, "standard_error": 0.061, "cells": 6}, "youngs_modulus_gpa": {"mean": 150.928, "standard_error": 6.104, "cells": 6}, "refractive_index": {"mean": 1.96, "standard_error": 0.017, "cells": 4}, "static_dielectric_constant": {"mean": 12.55, "standard_error": 0.639, "cells": 4}, "tauc_gap_ev": {"mean": 4.092, "standard_error": 0.197, "cells": 4}, "mean_coordination": {"mean": 4.797, "standard_error": 0.052, "cells": 6}, "mean_bond_length_angstrom": {"mean": 1.937, "standard_error": 0.007, "cells": 6}, "formation_energy_ev_per_atom": {"mean": -2.636, "standard_error": 0.011, "cells": 6}, "reuss_lower_bound_on_youngs_modulus_gpa": 136.82, "neighbours": {"Al": {"N": {"number": 1.488, "median_distance_angstrom": 1.88}, "O": {"number": 2.851, "median_distance_angstrom": 1.8}}, "N": {"Al": {"number": 1.622, "median_distance_angstrom": 1.88}, "Si": {"number": 0.91, "median_distance_angstrom": 1.709}, "Y": {"number": 0.225, "median_distance_angstrom": 2.445}, "Zr": {"number": 0.937, "median_distance_angstrom": 2.193}}, "O": {"Al": {"number": 1.391, "median_distance_angstrom": 1.8}, "Si": {"number": 0.524, "median_distance_angstrom": 1.651}, "Y": {"number": 0.274, "median_distance_angstrom": 2.346}, "Zr": {"number": 0.819, "median_distance_angstrom": 2.184}}, "Si": {"N": {"number": 1.741, "median_distance_angstrom": 1.709}, "O": {"number": 2.241, "median_distance_angstrom": 1.651}}, "Y": {"N": {"number": 1.786, "median_distance_angstrom": 2.445}, "O": {"number": 4.857, "median_distance_angstrom": 2.346}}, "Zr": {"N": {"number": 2.167, "median_distance_angstrom": 2.193}, "O": {"number": 4.229, "median_distance_angstrom": 2.184}}}, "spectrum": {"note": "Near and below the gap it includes the defect states that so fast a quench leaves.", "photon_energy_ev": [3.1, 3.6, 4.1, 4.6, 5.1, 5.6, 6.1, 6.6, 7.1], "epsilon_2": [0.0, 0.0, 0.007, 0.164, 0.527, 0.959, 1.541, 2.103, 2.619]}, "notes_on_the_results": {"remarks": ["HSE06's highest filled and lowest empty levels at Γ, which may be a defect's, lie 3.78, 4.45, 4.71, 4.09 eV apart in the cells. It puts the six levels on each side of the gap 0.99 eV further apart, on average, than r²SCAN does.", "Tauc's line is fitted to the cells' mean r²SCAN spectrum of independent electrons, raised by that much, where α is 30,000 to 200,000 cm⁻¹. α first reaches 10,000 cm⁻¹ at 4.50 eV and 100,000 cm⁻¹ at 5.50 eV.", "The cells' own indices are 1.908, 1.984, 1.972, 1.974, and those cells' mean density is 3.814 g/cm³."]}, "run_times": ["melt and quench on the learned potential PET-MAD-S 1.6 (with VASP's single points, to correct its pressure), 6 runs (97 to 102 atoms): 4,363 to 7,071 s each on 4 vCPUs (AMD EPYC).", "r²SCAN+rVV10 relaxation in VASP, 6 runs (97 to 102 atoms): 242 to 807 s each on 16 vCPUs (AMD EPYC, Intel Xeon).", "r²SCAN response to a field in VASP, 4 runs (97 to 102 atoms): 809 to 1,840 s each on 16 vCPUs (AMD EPYC, Intel Xeon).", "r²SCAN+rVV10 force constants in VASP, 4 runs (97 to 102 atoms): 469 to 669 s each on 16 vCPUs (AMD EPYC).", "r²SCAN+rVV10 elastic constants in VASP, 6 runs (97 to 102 atoms): 725 to 1,243 s each on 16 vCPUs (AMD EPYC, Intel Xeon).", "HSE06 levels in VASP, 4 runs (97 to 102 atoms): 108 to 189 s each on 16 vCPUs (AMD EPYC, Intel Xeon).", "r²SCAN optical spectrum in VASP, 4 runs (97 to 102 atoms): 362 to 618 s each on 16 vCPUs (AMD EPYC)."]}